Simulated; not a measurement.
{"formula": "La3PN5", "space_group": "I4/mcm", "property": "magnetocrystalline anisotropy and orbital moments", "method": {"name": "r²SCAN with spin–orbit coupling, in the projected form, by second variation, summed by tetrahedra, without the spins' canting", "program": "dft", "known_error": "On 20 ferromagnetic metals in our tests, given their measured structures and orders, it had the measured easy direction for 16 and the anisotropy constant within a factor of two for 10, but another order can reverse its sign. r²SCAN has no unique form for spins that can tilt. On 60 random magnets with small cells, in the DFT code but with smearing, older PAW data and coarser k-meshes, the spin–orbit part in its multicollinear form, which we trust less, differed from the projected form's by a median of 21%, and had the other sign for 6."}, "notes": ["The anisotropy is for 0 K, and includes the dipolar energy. We haven't tested the orbital moments against measurements.", "An element's sites are numbered as they come in the structure.", "The remaining notes are on the crystal's structure and ground state.", "r²SCAN can give a metal moments that are too large, or that the real one lacks, and can choose the wrong order."], "caution": "Some of these results are doubtful; see the notes after them.", "values": {"anisotropy_constant_MJ_per_m3": -0.012, "anisotropy_energy_meV_per_magnetic_atom": -0.0094, "easy_plane_at_right_angles_to": "c", "direction_is_clear_of_the_k_point_error": false, "spin_magnetisation_T": 0.09, "orbital_moments_μB": {"spins along c": {"La2": 0.005, "N1": -0.017, "N2": 0.002}, "spins along a": {"La2": 0.002, "N1": -0.004, "N2": 0.0}}}, "structure": {"cell": {"a": 6.878, "c": 10.992}, "sites": [["La", "4a", 0, 0, 0.25], ["La", "8h", 0.1819, 0.6819, 0], ["P", "4b", 0, 0.5, 0.25], ["N", "4c", 0, 0, 0], ["N", "16l", 0.1324, 0.6324, 0.3434]], "relaxed_in": "r²SCAN", "starting_structure": "a calculated one from the Open Quantum Materials Database"}, "ground_state": {"method": "r²SCAN", "program": "dft", "energy_above_hull_meV_per_atom": 0, "magnetic_order": "ferromagnetic"}, "notes_on_the_results": {"notes": ["Spin–orbit coupling is added to the collinear state by second variation. In r²SCAN the spin moments within atomic spheres are N1 0.36, N2 0.11 μB.", "The spins come out lying in the plane at right angles to c. Along c they cost 0.0094 meV per magnetic atom more, so K = −0.0115 MJ/m³, to within about 0.0311 from the k-points and how they are summed. K is too near its error, so which direction is easier isn't settled.", "In meV per magnetic atom, the energy along a less that along c is made of −0.0034 from spin–orbit coupling in second variation with smearing, −0.0058 from removing the smearing and −0.0001 from the dipolar fields between the atoms (without a sample's shape). Half the change in each element's spin–orbit energy is La −0.0329, P −0.0002, N +0.0145. That splits what two elements cause together equally between them, and would add up to the first part if second order were exact. Here the shares add up to −0.0185, which is far from it, so they are at best a rough guide to which element causes the anisotropy.", "Orbital moments are means over a site's atoms, projected on orthogonalised (Löwdin) atomic orbitals, in second variation, and positive where parallel to the atom's spin.", "The anisotropy field 2|K|/M would be 0.335 T, but no field, magnetic hardness or energy product is given as a value, since K's sign isn't settled.", "The elements' parts add up to far more than the first part, as second order isn't enough, so second variation may be far off a self-consistent result.", "The dipolar part is summed over the spin density of the run without spin–orbit coupling. It leaves out each atom's field on itself, taking an atom to be all the points that lie nearest to it. With touching spheres as the atoms, it would be −0.0002 meV per magnetic atom, in place of −0.0001.", "In its projected form, r²SCAN sees the spin density only along the direction that is being tested, so a tilt of the spins away from that direction has no exchange field. Symmetry lets the spins cant when they lie along some of these directions. The projected form leaves out the energy of that canting, which can exceed the whole anisotropy, and reverse its sign.", "By the DFT code's own check, second variation's spin–orbit part may be off even in sign, through terms of higher order in the coupling or too coarse a k-mesh.", "The finest k-mesh has 1,728 points. The directions' energies are summed on it by tetrahedra, which have no smearing but converge more slowly with the k-mesh. The density, the spin and orbital moments and the elements' shares have a Gaussian smearing of 0.1 eV. The PAW data and the cutoff, of 561 eV, are the defaults of the DFT code."]}, "run_times": {"this_property": ["r²SCAN single point (18 atoms, 6×6×6 k-mesh, spin-polarised): 47 s on 4 vCPUs (Intel Xeon).", "NumPy and SciPy, dipolar sum over the spin density: 13 s on 4 vCPUs (Intel Xeon).", "r²SCAN single point with force-theorem magnetic anisotropy, continued from the converged state (18 atoms, 6×6×6 k-mesh, 12×12×12 k-mesh for the non-self-consistent bands, spin-polarised): 6.3 min on 4 vCPUs (Intel Xeon).", "Together these used 29 vCPU-minutes."]}}